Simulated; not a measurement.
{"formula": "C6H16GaNO", "space_group": "P2_1", "property": "orbital make-up of the electronic states", "method": {"name": "r²SCAN+rVV10, with Löwdin's projections of the states", "program": "our DFT code", "known_error": "In our tests on 61 crystals, our DFT code and VASP agreed within 0.05 eV on a centre and 1 point on a share nine times in ten, but another choice of orbitals often changes a share by 10 to 60% of itself, and typically moves a centre by 0.1 eV, or by 0.3 for an early metal's d and 0.7 for a metal's p."}, "notes": ["Our DFT code projects the states on free atoms' orbitals, made orthogonal by Löwdin's method, and our own script averages over energy, so counts and shares are approximate.", "A shell's centre is the mean energy of the middle 80% of its filled states, over all its element's atoms, and its marks are the means around their 10% and 90% points. Its count includes its share of the bonds, so a formally empty shell has one too.", "Energies are from the valence-band top, and states are counted down to −12 eV, or −17 for Ga 4s. A shell may have gaps between its marks, so its centre is a mean and needn't be a level. Weight in a distant band can pull a mark far out, and the centre too.", "The shares of the highest filled and the lowest empty state are means over any states that are degenerate with them. Those within 0.3 eV can differ, since a flatter band nearby can outweigh that state.", "The remaining notes are on the crystal's structure and ground state.", "In a crystal of molecules, the gap in r²SCAN+rVV10 was typically 35 to 45% narrower than by G₀W₀ in our tests."], "caution": "Some of these results are doubtful; see the notes after them.", "values": {"filled_shells": {"N 2p": {"electrons_per_atom": 3.6, "centre_eV": -4.97, "lower_mark_eV": -8.7, "upper_mark_eV": -1.0}, "H 1s": {"electrons_per_atom": 0.7, "centre_eV": -5.26, "lower_mark_eV": -11.0, "upper_mark_eV": -2.2}, "Ga 4s": {"electrons_per_atom": 0.8, "centre_eV": -5.4, "lower_mark_eV": -11.4, "upper_mark_eV": -2.7}, "Ga 4p": {"electrons_per_atom": 1.1, "centre_eV": -3.07, "lower_mark_eV": -10.8, "upper_mark_eV": -0.6}, "C 2p": {"electrons_per_atom": 3.2, "centre_eV": -4.26, "lower_mark_eV": -7.4, "upper_mark_eV": -1.4}, "O 2p": {"electrons_per_atom": 4.8, "centre_eV": -2.36, "lower_mark_eV": -6.4, "upper_mark_eV": -0.1}}, "shares_within_0.3_eV_of_the_valence_band_top_percent": {"O 2p": 55, "C 2p": 23, "H 1s": 9, "N 2p": 7, "Ga 4p": 2, "the rest": 4}, "shares_within_0.3_eV_of_the_conduction_band_bottom_percent": {"H 1s": 39, "C 2p": 8, "Ga 4p": 5, "Ga 4s": 4, "N 2p": 1, "the rest": 44}, "shares_of_the_highest_filled_state_percent": {"O 2p": 54, "C 2p": 23, "N 2p": 8, "H 1s": 8, "Ga 4p": 2, "the rest": 4}, "shares_of_the_lowest_empty_state_percent": {"H 1s": 41, "C 2p": 8, "Ga 4s": 3, "Ga 4p": 3, "N 2p": 1, "the rest": 43}}, "structure": {"cell": {"a": 7.408, "b": 7.026, "c": 8.328, "beta": 104.79}, "sites": [["N", "2a", 0.1485, 0.0024, 0.1827], ["H", "2a", 0.0312, 0.1636, 0.3438], ["H", "2a", 0.0408, 0.0314, 0.0776], ["H", "2a", 0.1717, 0.2976, 0.2398], ["H", "2a", 0.2026, 0.1055, 0.6659], ["H", "2a", 0.1985, 0.3538, 0.6347], ["H", "2a", 0.1793, 0.8722, 0.8886], ["H", "2a", 0.2589, 0.26, 0.8382], ["H", "2a", 0.2712, 0.7255, 0.5936], ["H", "2a", 0.2774, 0.1414, 0.4061], ["H", "2a", 0.2991, 0.5406, 0.9491], ["H", "2a", 0.348, 0.1323, 0.0785], ["H", "2a", 0.4256, 0.8021, 0.4772], ["H", "2a", 0.4163, 0.6102, 0.1533], ["H", "2a", 0.3615, 0.5606, 0.4742], ["H", "2a", 0.4242, 0.8547, 0.9368], ["H", "2a", 0.4381, 0.9586, 0.2307], ["Ga", "2a", 0.0966, 0.747, 0.2806], ["C", "2a", 0.1671, 0.2412, 0.7141], ["C", "2a", 0.1579, 0.1613, 0.2997], ["C", "2a", 0.2923, 0.6388, 0.0502], ["C", "2a", 0.3093, 0.706, 0.4762], ["C", "2a", 0.3035, 0.8421, 0.9892], ["C", "2a", 0.3208, 0.9915, 0.1242], ["O", "2a", 0.1266, 0.6026, 0.0987]], "relaxed_in": "r²SCAN+rVV10", "starting_structure": "a measured one from the Crystallography Open Database"}, "ground_state": {"method": "r²SCAN+rVV10", "program": "our DFT code", "energy_above_hull_meV_per_atom": 124, "magnetic_order": "none"}, "notes_on_the_results": {"notes": ["What a shell has below the lowest energy that is counted, as in the 2s bands of N, O and F, is left out, so its count can be short. That limit may run through a band here, so the marks and centres of H 1s and Ga 4p may depend on it.", "The rest of the states lies in shells that aren't named, such as most elements' outer s, or in no orbital, as between the atoms. At the conduction-band bottom it is so large that the named shells are a poor description.", "The remaining notes are on the crystal's structure and ground state.", "Its volume ends 7% smaller than in the measured structure from which it began. The calculation leaves out thermal and zero-point expansion."]}, "run_times": {"this_property": ["Our DFT code, r²SCAN+rVV10 single point with density of states (50 atoms, 48 k-points, 448-point k-mesh for the density of states): 66 s on 16 vCPUs (AMD EPYC)."]}}